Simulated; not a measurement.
{"formula": "SrSe", "space_group": "Fm-3m", "property": "the electronic and static permittivities, Born charges and optical vibrations at Γ", "method": {"name": "the dielectric response, starting from the crystal as relaxed in PBEsol", "program": "our DFT code", "run_in": "PBEsol", "as_run": ["Our DFT code calculated the response to a field and the vibrations at Γ by perturbation theory in PBEsol, for the relaxed crystal. The k-mesh may be coarse for the vibrations. It wasn't refined further, since a small error in their forces would change the static permittivity by under 4%."], "by_quantity": ["birefringence: PBEsol, of the electrons alone, at long wavelengths; in size", "refractive index: PBEsol, of the electrons alone, at long wavelengths"], "in_general": "Perturbation theory gives the electronic permittivity and, except in most magnets, the Born charges. Where it can't take the ground state's functional, another stands in. Harmonic vibrations give the ions' part. Against measurements, r²SCAN's electronic permittivity was typically 5% off (HSE06's 2%), at worst 31% high or 66% low, and the top frequency 3%. Across 120 crystals, r²SCAN's static permittivity was typically 4% off below 20, and 21% above. Our DFT code gives the electrons' response and force constants. A repeat uses VASP. Our own scripts take slopes where runs give only forces or Berry phases, impose symmetry and sum rules, find the modes, and apply Gonze and Lee's formulas."}, "caution": "Some of these results are doubtful; see the notes after them.", "structure": {"cell": {"a": 6.198}, "sites": [["Sr", "4a", 0, 0, 0], ["Se", "4b", 0.5, 0.5, 0.5]], "relaxed_in": "PBEsol", "starting_structure": "a measured one from the Crystallography Open Database"}, "values": {"electronic_permittivity": 5.39, "static_permittivity": 11.5, "refractive_index": 2.321, "birefringence": 0, "lowest_optical_vibration_at_Γ_in_cm⁻¹": 136, "highest_vibration_at_Γ_without_the_longitudinal_shift_in_cm⁻¹": 136, "highest_vibration_at_Γ_with_the_longitudinal_shift_in_cm⁻¹": 199}, "notes_on_the_results": {"notes": ["Our DFT code calculated the response to a field and the vibrations at Γ by perturbation theory in PBEsol, for the relaxed crystal. The k-mesh may be coarse for the vibrations. It wasn't refined further, since a small error in their forces would change the static permittivity by under 4%.", "Electronic permittivity ε∞, with the ions held: 5.39. Well below the gap and above the vibrations, the mean gives a refractive index of 2.321.", "Born charges in e, as means over directions: Sr +2.38, Se −2.38.", "Static permittivity, with the ions free and the cell held: 11.5. The ions' part comes from the vibration at 136 cm⁻¹, whose kinetic energy is 53% Se and 47% Sr.", "Optical vibrations at Γ, without the longitudinal shift, in cm⁻¹: 136* (×3). Those marked * are infrared-active. With the field that a long polar wave brings, the highest frequency in any direction is 199 cm⁻¹."]}, "run_times": {"this_calculation": ["Our DFT code, PBEsol DFPT Γ-point phonons, permittivity and Born charges with their ground state (2 atoms, 6×6×6 k-mesh, 6×6×6 k-mesh for the field's response in a reduced basis): 21 s on 4 vCPUs (Intel Xeon)."]}}